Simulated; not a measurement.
{"formula": "V6Si5", "space_group": "Ibam", "property": "vacancy", "of": {"defect": "Si vacancy", "site": ["Si", "4a", 0, 0, 0.25], "charge": 0}, "method": {"name": "r²SCAN supercell, relaxed in a fixed cell", "program": "dft", "known_error": "In 25 pure metals the vacancy's energy was 0.3 eV from the measured one on average and up to 1.1 eV off; no alloy or metallic compound was checked, and of magnetic compounds only two oxides, whose O vacancies were 0.3 and 0.9 eV too high."}, "notes": ["Those differ slightly, which adds to the error of any difference between the runs, and can by itself fail a check.", "It is in a ferrimagnetic supercell of 110 atoms that repeats every 11.3 Å.", "In the compound the chemical potential of Si is at most its element's, and wherever it is lower, the vacancy costs less by as much.", "An element's sites are numbered in the order in which the structure lists them.", "The remaining notes are on the crystal's structure and ground state.", "r²SCAN can give a metal moments that are too large, or that the real one lacks, and can choose the wrong order."], "structure": {"cell": {"a": 7.46, "b": 15.864, "c": 4.806}, "sites": [["V", "8g", 0, 0.3107, 0.25], ["V", "8j", 0.116, 0.1429, 0], ["V", "8j", 0.2466, 0.4349, 0], ["Si", "4a", 0, 0, 0.25], ["Si", "8j", 0.0898, 0.5635, 0], ["Si", "8j", 0.2013, 0.7862, 0]], "relaxed_in": "r²SCAN", "starting_structure": "a measured one from the Crystallography Open Database"}, "values": {"formation_energy_with_its_atom_put_in_its_element_eV": 2.66, "the_same_with_no_atom_moved_eV": 2.93, "element_as": "Si (space group Fd-3m)", "change_of_net_moment_muB": -0.9}, "ground_state": {"method": "r²SCAN", "program": "dft", "energy_above_hull_meV_per_atom": 6, "magnetic_order": "ferrimagnetic"}, "notes_on_the_results": {"notes": ["Of the sites that DFT relaxed, the cheapest is Si1.", "Relaxing moves the nearest atoms: 2 Si by 0.08 Å inwards on average; 8 V by between 0.09 Å inwards and 0.07 Å outwards.", "A learned potential (PET-OMat) gave DFT its first guesses, and found no other low minimum by pushing the atoms around this vacancy. Also relaxed: Si2 from its first guess, 0.06 eV higher (its largest move is V's 0.22 Å); Si2 from a pushed guess, 0.50 eV higher (its largest move is V's 1.71 Å and its shortest new contact is V–V at 2.43 Å); Si3, 0.88 eV higher (its largest move is V's 0.26 Å)."]}, "run_times": {"this_property": ["The learned potential PET-OMat, relaxations of a supercell with a vacancy (109 atoms, 3 defect positions): 50 s on 16 vCPUs (AMD EPYC).", "r²SCAN relaxation in a fixed cell, 4 runs (12 k-points, spin-polarised): from 3.1 min (110 atoms, 4 steps) to 5.3 min (109 atoms, 4 steps) on 16 vCPUs (AMD EPYC), summing to 17 min.", "r²SCAN relaxation in a fixed cell (109 atoms, 12 k-points, spin-polarised, 6 steps): 68 min on 16 vCPUs (AMD EPYC).", "r²SCAN single point, 4 runs (spin-polarised): from 2.1 min (22 atoms, 500 k-points) to 3.0 min (109 atoms, 12 k-points) on 16 vCPUs (AMD EPYC), summing to 10 min.", "r²SCAN single point (22 atoms, 60 k-points, spin-polarised): 34 s on 4 vCPUs (AMD EPYC).", "r²SCAN single point, 2 runs (109 atoms, 100 k-points, spin-polarised): 8.4 to 12 min each on 32 vCPUs (AMD EPYC).", "Together these used 37 vCPU-hours.", "Its runs, timed or not, include those on the perfect crystal, but not any shared ones behind its element's energy."]}}